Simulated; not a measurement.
{"formula": "PbFeO(BO3)", "space_group": "Pnma", "property": "the elastic constants, and the bulk, shear and Young's moduli, in a hybrid", "method": {"name": "small strains in a hybrid, starting from the crystal as relaxed in B3LYP", "program": "dft", "run_in": "B3LYP", "as_run": ["The DFT code strained the relaxed crystal in B3LYP. Its stresses aren't corrected for its coarse k-mesh, since we make no such correction for a magnetic insulator."], "by_quantity": ["bulk modulus: B3LYP, Hill's mean"], "in_general": "The crystal is strained slightly along each independent direction, in the hybrid that relaxed it and its own magnetic order. Each cell's atoms are relaxed on a coarse k-mesh, and r²SCAN's change of stress on a fine one corrects for that, except in a magnetic or correlated insulator, or where a strain nearly closes r²SCAN's gap. The moduli are Hill's means at 0 K. The DFT code relaxes the crystal and each strained cell's atoms, and gives the stresses. Our own scripts combine them and fit the constants."}, "notes": ["The DFT code strained the relaxed crystal in B3LYP. Its stresses aren't corrected for its coarse k-mesh, since we make no such correction for a magnetic insulator."], "caution": "Some of these results are doubtful; see the notes after them.", "structure": {"cell": {"a": 7.446, "b": 6.054, "c": 8.285}, "sites": [["Pb", "4c", 0.0922, 0.25, 0.357], ["Fe", "4a", 0, 0, 0], ["B", "4c", 0.2766, 0.25, 0.7646], ["O", "4c", 0.1733, 0.25, 0.9023], ["O", "4c", 0.4077, 0.25, 0.3814], ["O", "8d", 0.1695, 0.5532, 0.1948]], "relaxed_in": "B3LYP", "starting_structure": "a measured one from the Crystallography Open Database"}, "values": {"bulk_modulus_in_GPa": 60, "shear_modulus_in_GPa": 33, "Young's_modulus_in_GPa": 84}, "notes_on_the_results": {"notes": ["Elastic constants in GPa (atoms relaxed under strains of about 1%, x along a and y in the plane of a and b): C₁₁ = 49.9, C₁₂ = 36.6, C₁₃ = 53.8, C₂₂ = 187, C₂₃ = 64.5, C₃₃ = 95.9, C₄₄ = 58.9, C₅₅ = 54.4, C₆₆ = 45.1.", "A polycrystal, by Hill's mean: bulk modulus 59.6 GPa, shear modulus 33.3 GPa, Young's modulus 84.2 GPa, Poisson's ratio 0.26. The crystal is so anisotropic that the mean is only a rough guide, since Reuss's and Voigt's bounds put the bulk modulus between 47.9 and 71.4 GPa and the shear modulus between 23.0 and 43.5 GPa."]}, "run_times": {"this_calculation": ["B3LYP relaxation in a fixed cell for the elastic constants, 7 runs (28 atoms, 3×3×3 k-mesh, spin-polarised): from 89 s (3 steps) to 3.1 min (5 steps) on 16 vCPUs, summing to 16 min."]}}